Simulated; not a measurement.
{"formula": "SrTiO3", "space_group": "R-3c", "property": "point defect", "of": {"defect": "N on O's site"}, "method": {"name": "r²SCAN supercell at one k-point, searched from several starting structures in PBEsol, relaxed in VASP, given its energies by single points in our DFT code, corrected for its size, and set against HSE06's band edges", "program": "VASP 6.6.1 for the supercells' structures, with our DFT code for their energies, our DFT code for the band edges and the permittivity, and pydefect 0.10.1 for the correction", "known_error": "Twenty-four acceptors' levels were 0.26 eV from measured ones on average, and mostly too deep; formation energies were 0.5 eV off for Schottky and Frenkel pairs, nearly all in halides, and a like calculation of neutral oxygen vacancies was 0.8 eV off. All those tests but the oxygen vacancies' had VASP's energies for the supercells, and not our DFT code's. The cells weren't relaxed again in our DFT code, which would usually change the energies only slightly. A capture's relaxation and emission peak are more sensitive to that."}, "notes": ["Charges from +3 to −1 were calculated, in a supercell of 60 atoms whose images lie 9.6 Å apart. There, at one mean-value k-point, away from Γ, VASP relaxed 18 defect structures with PBEsol, and then, with r²SCAN, the best at each charge that the defect held. A relaxation stops, often at its first step in the second functional, once it is predicted to gain under 4 meV more in the first or 8 meV in the second, and that gain is counted. One that runs out of steps may have up to 50 meV left. The size correction (after Kumagai and Oba) uses a static permittivity taken as over 200. In our DFT code's perturbation theory with r²SCAN a polar vibration is imaginary, at 92i cm⁻¹, so the crystal has no static permittivity of its own, and that vibration is taken as real and very soft.", "The remaining notes are on the crystal's structure and ground state.", "The gap in r²SCAN is typically 20 to 30% too narrow, by our tests."], "caution": "Some of these results are doubtful; see the notes after them.", "values": {"host_band_gap_eV": 3.4, "stable_charges": null, "transition_levels": [{"charges": "+3/+2", "above_valence_band_eV": null, "below_conduction_band_eV": null}, {"charges": "+2/-1", "above_valence_band_eV": null, "below_conduction_band_eV": null}], "formation_energy_with_fermi_level_at_valence_band_top_eV": {"+3": null, "+2": null, "+1": null, "0": 2.25, "-1": 3.64}, "formation_energy_with_fermi_level_in_mid_gap_eV": 1.93, "growth_for_these_energies": {"favours_the_defect": "most", "chemical_potentials_from_elements_at_0_K_eV": {"N": -1.03, "O": -4.1}, "in_equilibrium_with": ["N₂ gas at 1000 K and 1 bar", "solid Sr₄Ti₃O₁₀ from the Materials Project", "solid TiN from the Materials Project"]}, "unpaired_electrons": {"+3": null, "+2": null, "-1": 0}, "capture_of_a_carrier": {"charge_before": 0, "captures": "electron", "zero_phonon_line_eV": 2.01, "relaxation_energy_eV": null, "mean_phonon_energy_meV": null, "huang_rhys_factor": null, "classical_barrier_to_nonradiative_capture_eV": null, "emission_peak_if_radiative_eV": null, "emission_width_at_300_K_eV": null}}, "structure": {"cell": {"a": 5.526, "c": 13.518}, "sites": [["Sr", "6a", 0, 0, 0.25], ["Ti", "6b", 0, 0, 0], ["O", "18e", 0.4815, 0, 0.25]], "relaxed_in": "r²SCAN", "starting_structure": "a calculated one from the Open Quantum Materials Database"}, "ground_state": {"method": "r²SCAN", "program": "our DFT code", "energy_above_hull_meV_per_atom": 0, "magnetic_order": "none"}, "notes_on_the_results": {"notes": ["By its imaginary polar vibration the perfect crystal would distort at 0 K, and these numbers are for the undistorted form.", "Aligned by the mean electrostatic potential, HSE06's valence-band top lies 0.70 eV below r²SCAN's, and its conduction-band bottom 0.40 eV above r²SCAN's, whose gap is 2.31 eV with the supercell's settings. Unless it is said below, a deep level stays put while those edges move, so its depth changes by that edge's shift.", "The formation energies and levels are from single points in our DFT code with r²SCAN, at the same k-point, on the structures that VASP relaxed: the perfect cell's and the defect's at charges of +3, +2, +1, 0 and −1. The elements' energies are our DFT code's too, as the chemical potentials are. The structures, the spins, the orbitals that decide which states count and the relaxation that follows a capture are VASP's. So are r²SCAN's own gap and band edges above.", "At a charge of −1, it has 2 Ti at 1.87 Å and 1 Sr at 2.70 Å, where O had 2 Ti at 1.96 Å and 1 Sr at 2.66 Å. At a charge of +2, with one unpaired electron and 56% of the atoms' spin on one N, it has 1 O at 1.36 Å and 2 Ti at 2.06 to 2.13 Å, where O had 2 Ti at 1.96 Å and 1 Sr at 2.66 Å (of which 1 Sr is now 2.87 Å away), and one O atom has moved 1.3 Å towards the defect's site. At a charge of +3, with two unpaired electrons and 79% of the atoms' spin on one N and one O, it has 1 O at 1.28 Å, where O had 2 Ti at 1.96 Å and 1 Sr at 2.66 Å (of which 1 Sr is now 3.07 Å away and 2 Ti are now 2.21 Å away), and lies 0.4 Å off the site, and one O atom has moved 1.2 Å towards the defect's site.", "At a charge of 0 the defect can capture an electron from the conduction-band bottom, which frees 2.01 eV. The energy that the atoms then give to phonons is too sensitive to the small forces that were left on the initial structure, so it isn't given, and nor is what follows from it. Any error in HSE06's gap passes into these energies. This capture is at the level (0/−1), 1.39 eV above the valence-band top and 2.01 eV below the conduction-band bottom. That isn't among the levels above, since the state at a charge of 0 didn't come out stable. In that state, with one unpaired electron and 59% of the atoms' spin on one N, it has 2 Ti at 1.98 Å and 1 Sr at 2.75 Å, where O had 2 Ti at 1.96 Å and 1 Sr at 2.66 Å.", "N₂ and O₂ are taken as no richer than at 1000 K and 1 bar, and all else is at 0 K. With the Fermi level near enough to the valence-band top its energy is below zero, so it would form until it had pushed the Fermi level back.", "No charge more positive than +3 was calculated, though it may reach one, so a level may be missing, and the formation energy too high. Each charge's spin was chosen at a k-point that splits degenerate levels, and in PBEsol unless another came close there, so a higher one may be the true one. Only the nearest neighbours are listed, so longer bonds may be left out. In such a compound of Ti, HSE06's gap may be too wide as well as too narrow, and the levels' depths err with it. The edges' error also passes into the formation energies of charged states, and of those with a shallow or localised carrier.", "With two or more holes, this defect may have a lower structure than the search found, since the atoms around it can then bond or move in more ways than were tried. So the values that this is likeliest to change aren't given, and the others are for the structures that were found."]}, "run_times": {"this_property": ["Our DFT code, r²SCAN single point, 8 runs: from 6 s (10 atoms, 4×4×4 k-mesh) to 31 s (60 atoms, 1 k-point, spin-polarised, charged cell) on 4 vCPUs, summing to 2.6 min.", "Our DFT code, HSE06 single point (10 atoms, 4×4×4 k-mesh): 10 s on 16 vCPUs (AMD EPYC).", "Our DFT code, r²SCAN single point with band energies (10 atoms, 243 k-points, bands at 4 k-points): 7 s on 4 vCPUs (AMD EPYC).", "Our DFT code, r²SCAN DFPT Γ-point phonons, permittivity and Born charges with their ground state (10 atoms, 5×5×5 k-mesh, further k-points of its own for the field's response): 19 s on 16 vCPUs (AMD EPYC).", "pydefect, finite-size charge corrections, 22 runs: 2 to 5 s each on 4 vCPUs, summing to 62 s.", "Its runs, timed or not, include those on the perfect crystal, and any on an element, but not those behind its hull of competing phases."]}}